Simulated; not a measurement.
{"series": "exchange with a surface group, as the crystal changes (reaction: Si₂H₆(g) + H* → SiH₃* + SiH₄(g); face: (110); cover of the other sites: H)", "what_changes": "the crystal", "about": "These values are gathered from the members' own records, and the series may have further members that aren't given here. A pair of members is compared in the methods that have both. The methods disagree on it if two put it in opposite orders, each by more than any stated margin, and it's otherwise too close to tell if one is within that margin. Signs are counted likewise. A percentage is null where the mean size is within the margin. Agreement between methods doesn't show that they're right.", "quantities": [{"quantity": "the barrier from the lowest earlier minimum on the surface to the saddle, in eV", "methods_and_checks": ["Plane-wave PAW DFT on slabs in the DFT code, with no zero-point terms. A learned potential proposed the structures, r²SCAN+rVV10 converged them, and any other method is a single point on those. This sort of step hasn't been checked against measurements. Where 17 of our saddles' energies from the gas were set against experiments, mostly for small molecules on silicon and metals, r²SCAN+rVV10 was off by 0.38 eV on average (70% of their mean size), and too low in 16. On the same structures the error was 0.30 eV (55%) in rev-vdW-DF2, 0.28 eV (51%) in RPBE. RPBE has no dispersion term, so can put a state that dispersion binds, as it does a large adsorbed molecule, far too high. The methods' agreement is therefore also counted without it. A value “on a cluster” is a hybrid's on the slab, corrected to the named method on a cluster that is cut from it, and so isn't independent of that hybrid's."], "members": [{"member": "Ge, at a surface Ge atom", "r²SCAN+rVV10": 1.73, "CCSD(T) on a cluster": 2.0, "HSE06-D3(BJ)": 1.74, "rev-vdW-DF2": 1.64, "RPBE": 1.71, "ωB97M-V": 1.93}, {"member": "Si, at a surface Si atom", "r²SCAN+rVV10": 1.82, "CCSD(T) on a cluster": 1.97, "HSE06-D3(BJ)": 1.8, "rev-vdW-DF2": 1.71, "RPBE": 1.75, "ωB97M-V": 1.84}], "agreement": {"margin": 0.03, "all methods but CCSD(T) on a cluster and RPBE": {"on_each_member's_sign": {"agree": 2, "disagree": 0}, "on_each_pair's_order": {"agree": 0, "disagree": 1}}, "all methods": {"on_each_member's_sign": {"agree": 2, "disagree": 0}, "on_each_pair's_order": {"agree": 0, "disagree": 1}}, "HSE06-D3(BJ) against r²SCAN+rVV10": {"on_each_member's_sign": {"agree": 2, "disagree": 0}, "on_each_pair's_order": {"agree": 1, "disagree": 0}, "mean_difference": -0.005, "mean_absolute_difference_as_percent_of_the_mean_size": 0.8, "mean_absolute_difference_in_changes_between_members_as_percent_of_their_mean_size": 33.3}, "rev-vdW-DF2 against r²SCAN+rVV10": {"on_each_member's_sign": {"agree": 2, "disagree": 0}, "on_each_pair's_order": {"agree": 1, "disagree": 0}, "mean_difference": -0.1, "mean_absolute_difference_as_percent_of_the_mean_size": 5.6, "mean_absolute_difference_in_changes_between_members_as_percent_of_their_mean_size": 22.2}, "ωB97M-V against r²SCAN+rVV10": {"on_each_member's_sign": {"agree": 2, "disagree": 0}, "on_each_pair's_order": {"agree": 0, "disagree": 1}, "mean_difference": 0.11, "mean_absolute_difference_as_percent_of_the_mean_size": 6.2, "mean_absolute_difference_in_changes_between_members_as_percent_of_their_mean_size": 200.0}, "CCSD(T) on a cluster against r²SCAN+rVV10": {"on_each_member's_sign": {"agree": 2, "disagree": 0}, "on_each_pair's_order": {"agree": 0, "disagree": 0, "too_close_to_tell": 1}, "mean_difference": 0.21, "mean_absolute_difference_as_percent_of_the_mean_size": 11.8, "mean_absolute_difference_in_changes_between_members_as_percent_of_their_mean_size": 133.3}, "RPBE against r²SCAN+rVV10": {"on_each_member's_sign": {"agree": 2, "disagree": 0}, "on_each_pair's_order": {"agree": 1, "disagree": 0}, "mean_difference": -0.045, "mean_absolute_difference_as_percent_of_the_mean_size": 2.5, "mean_absolute_difference_in_changes_between_members_as_percent_of_their_mean_size": 55.6}}}, {"quantity": "the largest rise on the whole way from the reactants to the products, any desorption included, in eV", "methods_and_checks": ["Plane-wave PAW DFT on slabs in the DFT code, with no zero-point terms. A learned potential proposed the structures, r²SCAN+rVV10 converged them, and any other method is a single point on those. This sort of step hasn't been checked against measurements. Where 17 of our saddles' energies from the gas were set against experiments, mostly for small molecules on silicon and metals, r²SCAN+rVV10 was off by 0.38 eV on average (70% of their mean size), and too low in 16. On the same structures the error was 0.30 eV (55%) in rev-vdW-DF2, 0.28 eV (51%) in RPBE. RPBE has no dispersion term, so can put a state that dispersion binds, as it does a large adsorbed molecule, far too high. The methods' agreement is therefore also counted without it. A value “on a cluster” is a hybrid's on the slab, corrected to the named method on a cluster that is cut from it, and so isn't independent of that hybrid's."], "members": [{"member": "Ge, at a surface Ge atom", "r²SCAN+rVV10": 1.73, "CCSD(T) on a cluster": 2.0, "HSE06-D3(BJ)": 1.74, "rev-vdW-DF2": 1.64, "RPBE": 1.86, "ωB97M-V": 1.93}, {"member": "Si, at a surface Si atom", "r²SCAN+rVV10": 1.82, "CCSD(T) on a cluster": 1.97, "HSE06-D3(BJ)": 1.8, "rev-vdW-DF2": 1.71, "RPBE": 1.87, "ωB97M-V": 1.84}], "agreement": {"margin": 0.03, "all methods but CCSD(T) on a cluster and RPBE": {"on_each_member's_sign": {"agree": 2, "disagree": 0}, "on_each_pair's_order": {"agree": 0, "disagree": 1}}, "all methods": {"on_each_member's_sign": {"agree": 2, "disagree": 0}, "on_each_pair's_order": {"agree": 0, "disagree": 1}}, "HSE06-D3(BJ) against r²SCAN+rVV10": {"on_each_member's_sign": {"agree": 2, "disagree": 0}, "on_each_pair's_order": {"agree": 1, "disagree": 0}, "mean_difference": -0.005, "mean_absolute_difference_as_percent_of_the_mean_size": 0.8, "mean_absolute_difference_in_changes_between_members_as_percent_of_their_mean_size": 33.3}, "rev-vdW-DF2 against r²SCAN+rVV10": {"on_each_member's_sign": {"agree": 2, "disagree": 0}, "on_each_pair's_order": {"agree": 1, "disagree": 0}, "mean_difference": -0.1, "mean_absolute_difference_as_percent_of_the_mean_size": 5.6, "mean_absolute_difference_in_changes_between_members_as_percent_of_their_mean_size": 22.2}, "ωB97M-V against r²SCAN+rVV10": {"on_each_member's_sign": {"agree": 2, "disagree": 0}, "on_each_pair's_order": {"agree": 0, "disagree": 1}, "mean_difference": 0.11, "mean_absolute_difference_as_percent_of_the_mean_size": 6.2, "mean_absolute_difference_in_changes_between_members_as_percent_of_their_mean_size": 200.0}, "CCSD(T) on a cluster against r²SCAN+rVV10": {"on_each_member's_sign": {"agree": 2, "disagree": 0}, "on_each_pair's_order": {"agree": 0, "disagree": 0, "too_close_to_tell": 1}, "mean_difference": 0.21, "mean_absolute_difference_as_percent_of_the_mean_size": 11.8, "mean_absolute_difference_in_changes_between_members_as_percent_of_their_mean_size": 133.3}, "RPBE against r²SCAN+rVV10": {"on_each_member's_sign": {"agree": 2, "disagree": 0}, "on_each_pair's_order": {"agree": 0, "disagree": 0, "too_close_to_tell": 1}, "mean_difference": 0.09, "mean_absolute_difference_as_percent_of_the_mean_size": 5.1, "mean_absolute_difference_in_changes_between_members_as_percent_of_their_mean_size": 88.9}}}, {"quantity": "the saddle's energy from the gas, in eV", "methods_and_checks": ["Plane-wave PAW DFT on slabs in the DFT code, with no zero-point terms. A learned potential proposed the structures, r²SCAN+rVV10 converged them, and any other method is a single point on those. This sort of step hasn't been checked against measurements. Where 17 of our saddles' energies from the gas were set against experiments, mostly for small molecules on silicon and metals, r²SCAN+rVV10 was off by 0.38 eV on average (70% of their mean size), and too low in 16. On the same structures the error was 0.30 eV (55%) in rev-vdW-DF2, 0.28 eV (51%) in RPBE. RPBE has no dispersion term, so can put a state that dispersion binds, as it does a large adsorbed molecule, far too high. The methods' agreement is therefore also counted without it. A value “on a cluster” is a hybrid's on the slab, corrected to the named method on a cluster that is cut from it, and so isn't independent of that hybrid's."], "members": [{"member": "Ge, at a surface Ge atom", "r²SCAN+rVV10": 1.5, "CCSD(T) on a cluster": 1.7, "HSE06-D3(BJ)": 1.39, "rev-vdW-DF2": 1.4, "RPBE": 1.86, "ωB97M-V": 1.64}, {"member": "Si, at a surface Si atom", "r²SCAN+rVV10": 1.61, "CCSD(T) on a cluster": 1.69, "HSE06-D3(BJ)": 1.46, "rev-vdW-DF2": 1.47, "RPBE": 1.87, "ωB97M-V": 1.56}], "agreement": {"margin": 0.03, "all methods but CCSD(T) on a cluster and RPBE": {"on_each_member's_sign": {"agree": 2, "disagree": 0}, "on_each_pair's_order": {"agree": 0, "disagree": 1}}, "all methods": {"on_each_member's_sign": {"agree": 2, "disagree": 0}, "on_each_pair's_order": {"agree": 0, "disagree": 1}}, "HSE06-D3(BJ) against r²SCAN+rVV10": {"on_each_member's_sign": {"agree": 2, "disagree": 0}, "on_each_pair's_order": {"agree": 1, "disagree": 0}, "mean_difference": -0.13, "mean_absolute_difference_as_percent_of_the_mean_size": 8.4, "mean_absolute_difference_in_changes_between_members_as_percent_of_their_mean_size": 36.4}, "rev-vdW-DF2 against r²SCAN+rVV10": {"on_each_member's_sign": {"agree": 2, "disagree": 0}, "on_each_pair's_order": {"agree": 1, "disagree": 0}, "mean_difference": -0.12, "mean_absolute_difference_as_percent_of_the_mean_size": 7.7, "mean_absolute_difference_in_changes_between_members_as_percent_of_their_mean_size": 36.4}, "ωB97M-V against r²SCAN+rVV10": {"on_each_member's_sign": {"agree": 2, "disagree": 0}, "on_each_pair's_order": {"agree": 0, "disagree": 1}, "mean_difference": 0.045, "mean_absolute_difference_as_percent_of_the_mean_size": 6.1, "mean_absolute_difference_in_changes_between_members_as_percent_of_their_mean_size": 172.7}, "CCSD(T) on a cluster against r²SCAN+rVV10": {"on_each_member's_sign": {"agree": 2, "disagree": 0}, "on_each_pair's_order": {"agree": 0, "disagree": 0, "too_close_to_tell": 1}, "mean_difference": 0.14, "mean_absolute_difference_as_percent_of_the_mean_size": 9.0, "mean_absolute_difference_in_changes_between_members_as_percent_of_their_mean_size": 109.1}, "RPBE against r²SCAN+rVV10": {"on_each_member's_sign": {"agree": 2, "disagree": 0}, "on_each_pair's_order": {"agree": 0, "disagree": 0, "too_close_to_tell": 1}, "mean_difference": 0.31, "mean_absolute_difference_as_percent_of_the_mean_size": 19.9, "mean_absolute_difference_in_changes_between_members_as_percent_of_their_mean_size": 90.9}}}, {"quantity": "the adsorption energy, in eV", "methods_and_checks": ["Plane-wave PAW DFT on slabs in the DFT code, with no zero-point terms. A learned potential proposed the structures, r²SCAN+rVV10 converged them, and any other method is a single point on those. This sort of step hasn't been checked against measurements. Where 17 of our saddles' energies from the gas were set against experiments, mostly for small molecules on silicon and metals, r²SCAN+rVV10 was off by 0.38 eV on average (70% of their mean size), and too low in 16. On the same structures the error was 0.30 eV (55%) in rev-vdW-DF2, 0.28 eV (51%) in RPBE. RPBE has no dispersion term, so can put a state that dispersion binds, as it does a large adsorbed molecule, far too high. The methods' agreement is therefore also counted without it. A value “on a cluster” is a hybrid's on the slab, corrected to the named method on a cluster that is cut from it, and so isn't independent of that hybrid's."], "members": [{"member": "Ge, at a surface Ge atom", "r²SCAN+rVV10": -0.23, "CCSD(T) on a cluster": -0.3, "HSE06-D3(BJ)": -0.36, "rev-vdW-DF2": -0.24, "RPBE": 0.15, "ωB97M-V": -0.3}, {"member": "Si, at a surface Si atom", "r²SCAN+rVV10": -0.21, "CCSD(T) on a cluster": -0.27, "HSE06-D3(BJ)": -0.33, "rev-vdW-DF2": -0.24, "RPBE": 0.13, "ωB97M-V": -0.28}], "agreement": {"margin": 0.03, "all methods but CCSD(T) on a cluster and RPBE": {"on_each_member's_sign": {"agree": 2, "disagree": 0}, "on_each_pair's_order": {"agree": 0, "disagree": 0, "too_close_to_tell": 1}}, "all methods": {"on_each_member's_sign": {"agree": 0, "disagree": 2}, "on_each_pair's_order": {"agree": 0, "disagree": 0, "too_close_to_tell": 1}}, "HSE06-D3(BJ) against r²SCAN+rVV10": {"on_each_member's_sign": {"agree": 2, "disagree": 0}, "on_each_pair's_order": {"agree": 0, "disagree": 0, "too_close_to_tell": 1}, "mean_difference": -0.125, "mean_absolute_difference_as_percent_of_the_mean_size": 56.8, "mean_absolute_difference_in_changes_between_members_as_percent_of_their_mean_size": null}, "rev-vdW-DF2 against r²SCAN+rVV10": {"on_each_member's_sign": {"agree": 2, "disagree": 0}, "on_each_pair's_order": {"agree": 0, "disagree": 0, "too_close_to_tell": 1}, "mean_difference": -0.02, "mean_absolute_difference_as_percent_of_the_mean_size": 9.1, "mean_absolute_difference_in_changes_between_members_as_percent_of_their_mean_size": null}, "ωB97M-V against r²SCAN+rVV10": {"on_each_member's_sign": {"agree": 2, "disagree": 0}, "on_each_pair's_order": {"agree": 0, "disagree": 0, "too_close_to_tell": 1}, "mean_difference": -0.07, "mean_absolute_difference_as_percent_of_the_mean_size": 31.8, "mean_absolute_difference_in_changes_between_members_as_percent_of_their_mean_size": null}, "CCSD(T) on a cluster against r²SCAN+rVV10": {"on_each_member's_sign": {"agree": 2, "disagree": 0}, "on_each_pair's_order": {"agree": 0, "disagree": 0, "too_close_to_tell": 1}, "mean_difference": -0.065, "mean_absolute_difference_as_percent_of_the_mean_size": 29.5, "mean_absolute_difference_in_changes_between_members_as_percent_of_their_mean_size": null}, "RPBE against r²SCAN+rVV10": {"on_each_member's_sign": {"agree": 0, "disagree": 2}, "on_each_pair's_order": {"agree": 0, "disagree": 0, "too_close_to_tell": 1}, "mean_difference": 0.36, "mean_absolute_difference_as_percent_of_the_mean_size": 163.6, "mean_absolute_difference_in_changes_between_members_as_percent_of_their_mean_size": null}}}, {"quantity": "the reaction energy, in eV", "methods_and_checks": ["Plane-wave PAW DFT on slabs in the DFT code, with no zero-point terms. A learned potential proposed the structures, r²SCAN+rVV10 converged them, and any other method is a single point on those. This sort of step hasn't been checked against measurements. Where 17 of our saddles' energies from the gas were set against experiments, mostly for small molecules on silicon and metals, r²SCAN+rVV10 was off by 0.38 eV on average (70% of their mean size), and too low in 16. On the same structures the error was 0.30 eV (55%) in rev-vdW-DF2, 0.28 eV (51%) in RPBE. RPBE has no dispersion term, so can put a state that dispersion binds, as it does a large adsorbed molecule, far too high. The methods' agreement is therefore also counted without it. A value “on a cluster” is a hybrid's on the slab, corrected to the named method on a cluster that is cut from it, and so isn't independent of that hybrid's."], "members": [{"member": "Ge, at a surface Ge atom", "r²SCAN+rVV10": -0.35, "CCSD(T) on a cluster": -0.43, "HSE06-D3(BJ)": -0.44, "rev-vdW-DF2": -0.36, "RPBE": -0.06, "ωB97M-V": -0.42}, {"member": "Si, at a surface Si atom", "r²SCAN+rVV10": -0.2, "CCSD(T) on a cluster": -0.26, "HSE06-D3(BJ)": -0.3, "rev-vdW-DF2": -0.22, "RPBE": 0.09, "ωB97M-V": -0.25}], "agreement": {"margin": 0.03, "all methods but CCSD(T) on a cluster and RPBE": {"on_each_member's_sign": {"agree": 2, "disagree": 0}, "on_each_pair's_order": {"agree": 1, "disagree": 0}}, "all methods": {"on_each_member's_sign": {"agree": 1, "disagree": 1}, "on_each_pair's_order": {"agree": 1, "disagree": 0}}, "HSE06-D3(BJ) against r²SCAN+rVV10": {"on_each_member's_sign": {"agree": 2, "disagree": 0}, "on_each_pair's_order": {"agree": 1, "disagree": 0}, "mean_difference": -0.095, "mean_absolute_difference_as_percent_of_the_mean_size": 34.5, "mean_absolute_difference_in_changes_between_members_as_percent_of_their_mean_size": 6.7}, "rev-vdW-DF2 against r²SCAN+rVV10": {"on_each_member's_sign": {"agree": 2, "disagree": 0}, "on_each_pair's_order": {"agree": 1, "disagree": 0}, "mean_difference": -0.015, "mean_absolute_difference_as_percent_of_the_mean_size": 5.5, "mean_absolute_difference_in_changes_between_members_as_percent_of_their_mean_size": 6.7}, "ωB97M-V against r²SCAN+rVV10": {"on_each_member's_sign": {"agree": 2, "disagree": 0}, "on_each_pair's_order": {"agree": 1, "disagree": 0}, "mean_difference": -0.06, "mean_absolute_difference_as_percent_of_the_mean_size": 21.8, "mean_absolute_difference_in_changes_between_members_as_percent_of_their_mean_size": 13.3}, "CCSD(T) on a cluster against r²SCAN+rVV10": {"on_each_member's_sign": {"agree": 2, "disagree": 0}, "on_each_pair's_order": {"agree": 1, "disagree": 0}, "mean_difference": -0.07, "mean_absolute_difference_as_percent_of_the_mean_size": 25.5, "mean_absolute_difference_in_changes_between_members_as_percent_of_their_mean_size": 13.3}, "RPBE against r²SCAN+rVV10": {"on_each_member's_sign": {"agree": 1, "disagree": 1}, "on_each_pair's_order": {"agree": 1, "disagree": 0}, "mean_difference": 0.29, "mean_absolute_difference_as_percent_of_the_mean_size": 105.5, "mean_absolute_difference_in_changes_between_members_as_percent_of_their_mean_size": 0.0}}}]}